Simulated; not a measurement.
{"step": "MoCl4* + Si(CH3)3* → MoCl3* + SiCl(CH3)3*", "face": "Mo(110)", "about": "Part of a network of reactions for the thermal atomic layer deposition of Mo on itself. The slab was cut from the crystal at rev-vdW-DF2's lattice (a = 3.149 Å), and is 6.7 Å thick, with its lowest 50% of atoms held. In rev-vdW-DF2's tests of this slab with Cl, CO and an adatom, a finer k-mesh than the energies' moved an energy of adsorption by up to 0.03 eV (1.5%), a wider cell (where the site was the same) by 0.02 eV (0.8%), and more held layers by 0.02 eV (0.9%), where the percentages are of those energies' mean size. ", "method": "Plane-wave PAW DFT in our DFT code. rev-vdW-DF2 made the structures and vibrations, from starts that learned potentials proposed, and r²SCAN+rVV10, optB88-vdW and RPBE are single points on those structures. optB88-vdW is close kin to rev-vdW-DF2, so their agreement shows little, and RPBE has no dispersion, so it binds large fragments too weakly. A star marks what is adsorbed. Each fragment is alone in its cell on a clean face, where a film that grows is crowded and rough. Energies are electronic, with no zero-point energy unless they say so. The slab is Mo64, with its lowest 32 atoms held, in a cell of 1.12 nm² by 22.5 Å, with a dipole correction. Its k-mesh is 2×2 shifted for structures and 3×3 for energies, which are extrapolated from a Gaussian smearing of 0.2 eV. Each energy had a search for lower electronic states. rev-vdW-DF2's also tested for a magnet, and the other methods have spin only where it found one. Reactants and products are each at their lowest found, and apart, from runs that aren't among those timed here. For a metal complex that any cycle doses, a whole silane, H2, O2, O3 and N2O, that is only among the forms in which it lands from the gas.", "search": "The learned potential PET-MAD began 36 scans and 80 guesses with the bonds half made, and refined the lowest.", "known_errors": ["Against 9 binding energies of H, O and small molecules on Ru, Rh and Ir, derived from measurements, the mean absolute error was 0.33 eV (29% of the mean size) in rev-vdW-DF2, 0.49 (43%) in r²SCAN+rVV10, 0.33 (29%) in optB88-vdW and 0.29 (25%) in RPBE. In rev-vdW-DF2, all of them were too strong. RPBE's error is mostly that of NH₃ and two alkanes, which it binds too weakly or not at all. In rev-vdW-DF2, 7 differences between them of over 0.2 eV (0.61 on average) were 25% off, and 100% had the right sign. So rev-vdW-DF2 missed our pass mark (0.2 eV and 25%, with differences under 50% off and 85% right in sign). Trends between faces are barely tested. No measured case had a halogen, a precursor or a large ligand, or was on Mo or a compound.", "In all 26 whole reactions that were checked against tabulated enthalpies (of metal halides, carbonyls and RuO₄), all four methods put the way from the gaseous precursor to the film too far uphill, by a mean 1.6 to 1.9 eV a molecule (47% to 57% of the mean size). Their spread doesn't show this error, and how it's shared among the steps is unknown.", "A random 162 steps were searched again on PET-MAD alone, about three times as hard and from another seed. In rev-vdW-DF2 its top was over 0.1 eV lower (about 14% of a typical barrier) in 24, and that much higher in 11. Only 10 of the lower ones were converged saddles that lead to the products, and those were at most 0.5 eV lower.", "As a test of the program alone, VASP made r²SCAN+rVV10 single points on the same structures for 1099 steps of smaller fragments without spin. Its barriers differed from our DFT code's by a mean 0.004 eV (0.6% of their mean size), and by at most 0.03."], "outcome": "Its barrier is unknown, which doesn't show that the step is slow. The search with the potential found no path from these reactants to these products.", "reaction_energy_eV": {"rev-vdW-DF2": 1.86, "r²SCAN+rVV10": 2.06, "optB88-vdW": 1.68, "RPBE": 1.05, "range": "1.01 eV, 61% of their mean size (0.38 eV without RPBE)", "signs": "agree"}, "notes": ["SiCl(CH3)3* is taken as it lands from the gas, with no full bond from its Si to the slab. A form with one may be much lower, and may be the one in which it lands on another face."], "run_times": ["a search for a fragment's poses with the learned potential PET-MAD (69 atoms): 373 s on 16 vCPUs (AMD EPYC).", "a search for a step's saddles with the learned potential PET-MAD (82 atoms): 2,648 s on 16 vCPUs (AMD EPYC)."]}